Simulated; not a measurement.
{"formula": "Sc4MgSnC2", "space_group": "P-6m2", "property": "Bader charges", "method": {"name": "r²SCAN, with Bader's analysis of the density", "program": "our DFT code", "known_error": "In our tests on over 100 crystals, our DFT code's and VASP's mean charges of an element differed by 0.01 e in the median, and by about 0.3 e at most, in perchlorates, where our DFT code's match a calculation with all the electrons."}, "notes": ["Sites are numbered by element in the order of the structure's list, and are given only where an element's atoms differ by 0.05 e or more.", "A Bader charge is not an oxidation state: in a salt it's usually smaller, and in an alloy it also counts how the atoms share the space.", "Our own script averages the atoms' charges, and gives any maximum of the density on a bond between two like atoms of a non-metal or metalloid to those atoms.", "Electrons between the atoms, as in an electride, count as an atom's unless the density has a maximum there.", "The values leave out spin–orbit coupling."], "caution": "The crystal's structure or ground state is in some doubt; see the notes after the results.", "structure": {"cell": {"a": 3.351, "c": 15.513}, "sites": [["Sc", "2g", 0, 0, 0.3393], ["Sc", "2h", "1/3", "2/3", 0.1826], ["Mg", "1a", 0, 0, 0], ["Sn", "1d", "1/3", "2/3", 0.5], ["C", "2i", "2/3", "1/3", 0.2609]], "relaxed_in": "r²SCAN", "starting_structure": "a calculated one from the Open Quantum Materials Database"}, "values": {"mean_charges_e": {"Sc": 1.57, "Mg": -0.69, "Sn": -1.05, "C": -2.27}, "charges_of_unlike_sites_e": {"Sc1": 1.64, "Sc2": 1.51}, "mean_basin_volumes_Å3": {"Sc": 12.0, "Mg": 33.6, "Sn": 32.6, "C": 18.4}}, "ground_state": {"method": "r²SCAN", "program": "our DFT code", "energy_above_hull_meV_per_atom": 98, "magnetic_order": "antiferromagnetic"}, "notes_on_the_results": {"notes": ["The remaining notes are on the crystal's structure and ground state.", "Only some starts reach its moments, and DFT often gives such a metal moments that the real one lacks, so this one's may not be real."]}, "run_times": {"this_property": ["Our DFT code, r²SCAN single point with Bader charges (8 atoms, 900 k-points, spin-polarised): 25 s on 16 vCPUs (AMD EPYC)."]}}